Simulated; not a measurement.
{"material": "amorphous Al₁O₁.₂₉N₀.₁₄ on InGaAs₂", "family": "amorphous insulators on silicon, germanium and other cubic channels", "design": {"channel": "InGaAs2", "host": "Al", "guest": "Al", "share": 0.3, "nitrogen": 0.1}, "what": "one periodic stack of amorphous Al₁O₁.₂₉N₀.₁₄ and InGaAs₂(001), with two interfaces", "formula": "Al71Ga24In24As40N11O102", "method": "A stack is periodic, with two abrupt interfaces on InGaAs₂(001), and has no native oxide, interlayer, hydrogen or fixed charge. Both of the channel's faces end in Ga and In. The insulator has just enough extra anions to take the electrons of the faces' cut bonds. The channel is an unstrained, ordered cell of eight atoms, and not a random alloy. The insulator was melted and quenched between the faces by the learned potential PET-MAD, with every mass set to 25 u, under restraints that keep the channel whole, its back bonds free of anions, the anions apart and the film unpolarised. Then r²SCAN relaxed it for up to about eight steps at one k-point, with the channel's inner planes held, and lined up the two sides by the potentials at their atoms. The insulator's edges are medians over 6 cells of the glass alone, which PET-MAD quenched and r²SCAN relaxed. They are from PBE0 with 1/ε∞ of exact exchange, in one snapshot of PET-MAD's zero-point and 300 K vibrations. The channel's edges are HSE06's at r²SCAN's lattice, with the valence edge raised as spin–orbit coupling raises r²SCAN's. The code is our DFT code, but for the channel's lattice and spin–orbit shift and the glass's ε∞, which are VASP's.", "check_against_measurements": {"summary": "This method failed its check, against internal photoemission from one group on 12 channels and photoemission from seven groups on silicon. Between channels, a change in the insulator's conduction edge over the channel's valence edge was 0.68 eV off (root mean square), where 0.5 was allowed and predicting no change gives 0.70. A change of insulator was 0.69 eV off for electrons, against 0.64, and 0.87 for holes, against 0.92. Without silica, both were about twice as far off as predicting no change. Against internal photoemission, the conduction edges of insulators other than silica lay 0.5 eV too low on silicon, on average, and 0.5 eV too high on germanium. Barriers for holes were 0.7 eV too high on average, and Al₂O₃'s and HfO₂'s on silicon 0.9 to 2.3 eV too high. Nine of the alloy channels weren't compared, SiGe among them. The channel's gap, which the barrier for electrons subtracts, is unchecked, as are the density, the permittivity and the bonds.", "properties": {}}, "caveats": ["The potential feels no long-range field, and it sets where the ions near the interface end up, and so the interface's dipole. Melting eight pairs again in r²SCAN moved their mean barriers by up to 0.7 eV, and the standard errors leave that out.", "A stack has a gap if r²SCAN gives it over 0.3 eV at its one k-point. The others are averaged in, and the mean is unsound if they are the majority.", "By our own rule, a cell is partly crystallised if its cations' strongest Bragg peak is over half a perfect crystal's. Glassy ones have 0.15 to 0.4 of it, and some lie between.", "The hybrid's gaps of these glasses can miss those of real films by about 2 eV either way. Silica's is 9.9 eV against a measured 8.9 (Afanas'ev and Stesmans, 2000)."], "against_photoemission": "This very pair wasn't compared. In the check's Al₂O₃ on InGaAs₂, the insulator's conduction edge over the channel's valence edge is 0.27 eV below one group's measured value, and the barrier for holes is 1.33 eV above what follows from that group's gap of the insulator. Nitrogen moves the valence edge, and this design may miss by another amount.", "this_stack": {"electron_barrier_ev": 2.897, "hole_barrier_ev": 3.063, "r2scan_gap_at_one_k_point_ev": 1.172}, "mean_of_all_stacks": {"electron_barrier_ev": 2.822, "hole_barrier_ev": 3.137, "percent_with_a_gap": 100.0}, "partly_crystallised": false, "strongest_bragg_peak_of_the_cations": 0.14, "mean_atom_of_the_channel_faces": {"bonds_to_insulator_anions": 2.062, "bonds_to_insulator_cations": 0.25, "bonds_along_the_face": 0.0, "share_with_under_four_bonds": 0.25}, "largest_force_left_ev_angstrom": 0.141, "quench_ps": 13.8, "structure_from_learned_potential": {"lattice_angstrom": [[11.782, 0.0, 0.0], [0.0, 11.782, 0.0], [0.0, 0.0, 32.304]], "sites_fractional": [["Ga", 0.0479, 0.0735, 0.468], ["In", 0.2707, 0.2689, 0.4387], ["Ga", 0.9608, 0.4851, 0.492], ["In", 0.2102, 0.7174, 0.4673], ["Ga", 0.5516, 0.0164, 0.4425], ["In", 0.7724, 0.2793, 0.4547], ["Ga", 0.4824, 0.4814, 0.4392], ["In", 0.8157, 0.7408, 0.4581], ["As", 0.1051, 0.3895, 0.4131], ["As", 0.3989, 0.1156, 0.4064], ["As", 0.1114, 0.8848, 0.4217], ["As", 0.3711, 0.6361, 0.409], ["As", 0.6196, 0.3654, 0.4036], ["As", 0.8987, 0.1335, 0.415], ["As", 0.6375, 0.8505, 0.4135], ["As", 0.912, 0.6089, 0.4079], ["Ga", 0.0082, 0.2589, 0.3653], ["In", 0.2443, 0.9886, 0.3667], ["Ga", 0.9992, 0.7561, 0.366], ["In", 0.2446, 0.4998, 0.3646], ["Ga", 0.5014, 0.2483, 0.3606], ["In", 0.7565, 0.0, 0.3674], ["Ga", 0.5, 0.7484, 0.3646], ["In", 0.7557, 0.5072, 0.3645], ["As", 0.1151, 0.125, 0.3191], ["As", 0.385, 0.375, 0.3191], ["As", 0.1151, 0.625, 0.3191], ["As", 0.385, 0.875, 0.3191], ["As", 0.6151, 0.125, 0.3191], ["As", 0.885, 0.375, 0.3191], ["As", 0.6151, 0.625, 0.3191], ["As", 0.885, 0.875, 0.3191], ["Ga", 0.0, 0.0, 0.2735], ["In", 0.25, 0.25, 0.2735], ["Ga", 0.0, 0.5, 0.2735], ["In", 0.25, 0.75, 0.2735], ["Ga", 0.5, 0.0, 0.2735], ["In", 0.75, 0.25, 0.2735], ["Ga", 0.5, 0.5, 0.2735], ["In", 0.75, 0.75, 0.2735], ["As", 0.1151, 0.375, 0.2279], ["As", 0.385, 0.125, 0.2279], ["As", 0.1151, 0.875, 0.2279], ["As", 0.385, 0.625, 0.2279], ["As", 0.6151, 0.375, 0.2279], ["As", 0.885, 0.125, 0.2279], ["As", 0.6151, 0.875, 0.2279], ["As", 0.885, 0.625, 0.2279], ["Ga", 0.0, 0.25, 0.1824], ["In", 0.25, 0.0, 0.1824], ["Ga", 0.0, 0.75, 0.1824], ["In", 0.25, 0.5, 0.1824], ["Ga", 0.5, 0.25, 0.1824], ["In", 0.75, 0.0, 0.1824], ["Ga", 0.5, 0.75, 0.1824], ["In", 0.75, 0.5, 0.1824], ["As", 0.1151, 0.125, 0.1368], ["As", 0.385, 0.375, 0.1368], ["As", 0.1151, 0.625, 0.1368], ["As", 0.385, 0.875, 0.1368], ["As", 0.6151, 0.125, 0.1368], ["As", 0.885, 0.375, 0.1368], ["As", 0.6151, 0.625, 0.1368], ["As", 0.885, 0.875, 0.1368], ["Ga", 0.0008, 0.9941, 0.0921], ["In", 0.2566, 0.2461, 0.0905], ["Ga", 0.9876, 0.5099, 0.094], ["In", 0.2447, 0.7561, 0.092], ["Ga", 0.4944, 0.0106, 0.093], ["In", 0.7425, 0.2614, 0.0904], ["Ga", 0.4997, 0.4996, 0.0913], ["In", 0.7407, 0.762, 0.0899], ["As", 0.1124, 0.385, 0.0526], ["As", 0.3915, 0.1297, 0.0405], ["As", 0.1166, 0.8765, 0.0422], ["As", 0.3831, 0.6279, 0.0484], ["As", 0.6177, 0.395, 0.0387], ["As", 0.8709, 0.1154, 0.0499], ["As", 0.5972, 0.8885, 0.0486], ["As", 0.87, 0.6234, 0.0474], ["Ga", 0.0265, 0.2198, 0.0248], ["In", 0.2847, 0.9726, 0.9974], ["Ga", 0.0021, 0.7322, 0.005], ["In", 0.2248, 0.5248, 0.0074], ["Ga", 0.5333, 0.2426, 0.9963], ["In", 0.7087, 0.0321, 0.0022], ["Ga", 0.4984, 0.7365, 0.9979], ["In", 0.7119, 0.5585, 0.9885], ["O", 0.8729, 0.6378, 0.7748], ["O", 0.3948, 0.3751, 0.4694], ["O", 0.021, 0.3983, 0.695], ["N", 0.0182, 0.7506, 0.5934], ["O", 0.7534, 0.1046, 0.6517], ["O", 0.1212, 0.7414, 0.9085], ["O", 0.7395, 0.589, 0.5329], ["O", 0.3956, 0.8427, 0.973], ["Al", 0.7251, 0.5131, 0.6608], ["O", 0.445, 0.4202, 0.7527], ["O", 0.3077, 0.0186, 0.5696], ["Al", 0.1004, 0.141, 0.7159], ["O", 0.782, 0.1039, 0.8887], ["Al", 0.8583, 0.9942, 0.914], ["Al", 0.5051, 0.8191, 0.5586], ["Al", 0.0661, 0.6485, 0.8488], ["O", 0.4428, 0.4735, 0.555], ["O", 0.42, 0.9768, 0.7489], ["O", 0.529, 0.1965, 0.8799], ["O", 0.0025, 0.1164, 0.5213], ["O", 0.704, 0.3074, 0.896], ["O", 0.906, 0.885, 0.8788], ["N", 0.6171, 0.5493, 0.6959], ["Al", 0.458, 0.9023, 0.7953], ["O", 0.5341, 0.4002, 0.8357], ["Al", 0.5917, 0.6624, 0.8977], ["O", 0.3117, 0.5998, 0.5045], ["O", 0.039, 0.5213, 0.8154], ["Al", 0.5006, 0.3264, 0.79], ["Al", 0.7886, 0.4358, 0.8941], ["Al", 0.0211, 0.7408, 0.5329], ["Al", 0.4262, 0.8846, 0.9198], ["Al", 0.744, 0.0913, 0.7042], ["Al", 0.4683, 0.279, 0.647], ["O", 0.772, 0.7432, 0.5886], ["O", 0.2578, 0.5538, 0.7812], ["Al", 0.4186, 0.0938, 0.868], ["O", 0.7831, 0.9562, 0.7301], ["O", 0.821, 0.3969, 0.6721], ["Al", 0.3415, 0.7852, 0.6368], ["O", 0.1821, 0.9702, 0.9434], ["Al", 0.7648, 0.2908, 0.7729], ["O", 0.0066, 0.1628, 0.8434], ["Al", 0.0845, 0.1832, 0.6186], ["Al", 0.2894, 0.9566, 0.7221], ["O", 0.4017, 0.6287, 0.7195], ["Al", 0.5556, 0.3535, 0.8873], ["O", 0.3958, 0.837, 0.5224], ["Al", 0.9662, 0.5746, 0.94], ["O", 0.64, 0.343, 0.5234], ["Al", 0.3157, 0.6899, 0.7593], ["Al", 0.274, 0.8811, 0.5463], ["Al", 0.6673, 0.0228, 0.5304], ["N", 0.0172, 0.0337, 0.6061], ["O", 0.0868, 0.6132, 0.9789], ["Al", 0.344, 0.6949, 0.855], ["Al", 0.0958, 0.0942, 0.9483], ["O", 0.2392, 0.8333, 0.5973], ["Al", 0.8672, 0.2129, 0.8649], ["O", 0.5139, 0.6713, 0.5622], ["O", 0.5939, 0.2778, 0.6132], ["O", 0.0801, 0.4806, 0.9214], ["O", 0.8345, 0.4983, 0.9434], ["N", 0.0537, 0.7678, 0.8155], ["O", 0.8663, 0.4621, 0.5899], ["N", 0.4033, 0.7466, 0.8036], ["Al", 0.1054, 0.5175, 0.6936], ["Al", 0.3583, 0.5448, 0.67], ["O", 0.1245, 0.2033, 0.9112], ["N", 0.0673, 0.5992, 0.5072], ["O", 0.6328, 0.345, 0.7655], ["Al", 0.4325, 0.5259, 0.9309], ["O", 0.2406, 0.3362, 0.7794], ["O", 0.1721, 0.1757, 0.4825], ["O", 0.1403, 0.1763, 0.6668], ["O", 0.3977, 0.0277, 0.9159], ["Al", 0.5624, 0.7096, 0.7976], ["O", 0.4273, 0.4278, 0.642], ["O", 0.9569, 0.0623, 0.9421], ["O", 0.1326, 0.1454, 0.9967], ["O", 0.5575, 0.5477, 0.4847], ["O", 0.458, 0.8781, 0.6065], ["Al", 0.9264, 0.9417, 0.7406], ["Al", 0.5312, 0.6755, 0.6874], ["N", 0.2196, 0.0852, 0.7461], ["N", 0.434, 0.656, 0.641], ["O", 0.5563, 0.8125, 0.917], ["Al", 0.1282, 0.6481, 0.6144], ["O", 0.4701, 0.2209, 0.6958], ["O", 0.5849, 0.8067, 0.6976], ["O", 0.8331, 0.6105, 0.6436], ["O", 0.4681, 0.9882, 0.8367], ["Al", 0.7783, 0.8333, 0.5466], ["N", 0.8181, 0.437, 0.4764], ["O", 0.9192, 0.3376, 0.8885], ["Al", 0.4548, 0.597, 0.5213], ["Al", 0.2816, 0.1841, 0.7846], ["O", 0.2155, 0.6013, 0.8619], ["O", 0.0107, 0.2233, 0.7504], ["O", 0.8204, 0.207, 0.8123], ["O", 0.5371, 0.6067, 0.9577], ["O", 0.2942, 0.5533, 0.9481], ["Al", 0.6413, 0.5245, 0.8344], ["O", 0.6091, 0.0544, 0.7252], ["Al", 0.9546, 0.1479, 0.7922], ["O", 0.7872, 0.4737, 0.8375], ["O", 0.1211, 0.9747, 0.8641], ["O", 0.9203, 0.7244, 0.955], ["N", 0.8892, 0.7982, 0.5105], ["Al", 0.1796, 0.6024, 0.9188], ["Al", 0.3819, 0.0012, 0.6214], ["Al", 0.4773, 0.1179, 0.7334], ["O", 0.1766, 0.2123, 0.5745], ["O", 0.055, 0.5448, 0.6432], ["O", 0.7391, 0.7135, 0.911], ["O", 0.2131, 0.6986, 0.6593], ["O", 0.8, 0.2143, 0.7277], ["Al", 0.6839, 0.8108, 0.9461], ["O", 0.1511, 0.8255, 0.5214], ["Al", 0.8909, 0.5104, 0.7984], ["O", 0.0971, 0.888, 0.6633], ["O", 0.0901, 0.6362, 0.7262], ["O", 0.7608, 0.9342, 0.9487], ["Al", 0.0714, 0.3473, 0.8952], ["Al", 0.1455, 0.131, 0.8628], ["O", 0.5967, 0.8476, 0.7802], ["O", 0.6169, 0.119, 0.5666], ["Al", 0.3022, 0.4421, 0.7475], ["Al", 0.6401, 0.9019, 0.7313], ["Al", 0.9456, 0.4382, 0.6407], ["Al", 0.118, 0.2578, 0.525], ["Al", 0.3695, 0.3768, 0.5227], ["O", 0.0023, 0.821, 0.732], ["O", 0.2443, 0.8119, 0.7345], ["N", 0.6281, 0.1536, 0.9655], ["O", 0.6234, 0.6768, 0.8447], ["Al", 0.6877, 0.4776, 0.5052], ["O", 0.4405, 0.6153, 0.8859], ["O", 0.9976, 0.3485, 0.5269], ["Al", 0.0002, 0.7044, 0.7665], ["Al", 0.7659, 0.5853, 0.5852], ["O", 0.3325, 0.9314, 0.6674], ["Al", 0.4983, 0.5509, 0.6026], ["O", 0.666, 0.7377, 0.9929], ["O", 0.2491, 0.4712, 0.6978], ["Al", 0.7079, 0.1724, 0.6085], ["O", 0.8309, 0.2019, 0.5755], ["O", 0.6379, 0.0804, 0.4823], ["O", 0.9768, 0.0459, 0.7055], ["Al", 0.5817, 0.4792, 0.741], ["Al", 0.0101, 0.9037, 0.8339], ["O", 0.2196, 0.3837, 0.5244], ["Al", 0.9182, 0.0736, 0.5631], ["O", 0.9546, 0.995, 0.792], ["Al", 0.1265, 0.7743, 0.7], ["Al", 0.3171, 0.1653, 0.5738], ["Al", 0.9059, 0.3297, 0.7161], ["O", 0.8638, 0.3983, 0.7634], ["Al", 0.1764, 0.4523, 0.8151], ["Al", 0.6552, 0.1684, 0.9105], ["O", 0.8697, 0.8696, 0.655], ["Al", 0.5642, 0.261, 0.5575], ["O", 0.6467, 0.5249, 0.6117], ["O", 0.6408, 0.5067, 0.8922], ["O", 0.3919, 0.155, 0.6217], ["O", 0.6311, 0.8766, 0.5367], ["Al", 0.1948, 0.5347, 0.5325], ["Al", 0.8808, 0.7484, 0.9018], ["Al", 0.0981, 0.8825, 0.6081], ["O", 0.1617, 0.3551, 0.8543], ["O", 0.4669, 0.3835, 0.9293], ["O", 0.3212, 0.819, 0.8871], ["O", 0.2166, 0.5752, 0.5825], ["O", 0.8029, 0.986, 0.5517], ["Al", 0.9088, 0.3313, 0.5703], ["O", 0.9485, 0.6249, 0.8843], ["O", 0.4148, 0.2472, 0.5453], ["Al", 0.968, 0.9756, 0.6574], ["O", 0.9966, 0.3062, 0.6146], ["Al", 0.8785, 0.7476, 0.6268], ["Al", 0.1844, 0.8749, 0.9007], ["O", 0.4368, 0.1952, 0.7805], ["O", 0.6026, 0.5708, 0.7828], ["O", 0.2825, 0.1449, 0.8403]]}, "structure_after_r2scan": {"lattice_angstrom": [[11.782, 0.0, 0.0], [0.0, 11.782, 0.0], [0.0, 0.0, 32.304]], "sites_fractional": [["Ga", 0.0431, 0.0553, 0.4689], ["In", 0.26, 0.2593, 0.4411], ["Ga", 0.9134, 0.4832, 0.5063], ["In", 0.2534, 0.7414, 0.4705], ["Ga", 0.5476, 0.0122, 0.4414], ["In", 0.7836, 0.2672, 0.4485], ["Ga", 0.4794, 0.4683, 0.4417], ["In", 0.8153, 0.7485, 0.4538], ["As", 0.1033, 0.3844, 0.4125], ["As", 0.396, 0.1147, 0.4068], ["As", 0.1187, 0.8808, 0.4238], ["As", 0.3775, 0.6305, 0.41], ["As", 0.6173, 0.3588, 0.4036], ["As", 0.9057, 0.1209, 0.4115], ["As", 0.6333, 0.8484, 0.4118], ["As", 0.9129, 0.605, 0.4086], ["Ga", 0.0094, 0.2568, 0.3643], ["In", 0.2424, 0.9885, 0.3671], ["Ga", 0.9964, 0.7496, 0.3659], ["In", 0.2429, 0.4973, 0.3657], ["Ga", 0.498, 0.2462, 0.3607], ["In", 0.7544, 0.9987, 0.3668], ["Ga", 0.4984, 0.7454, 0.3639], ["In", 0.7536, 0.5061, 0.366], ["As", 0.1151, 0.125, 0.3191], ["As", 0.385, 0.375, 0.3191], ["As", 0.1151, 0.625, 0.3191], ["As", 0.385, 0.875, 0.3191], ["As", 0.6151, 0.125, 0.3191], ["As", 0.885, 0.375, 0.3191], ["As", 0.6151, 0.625, 0.3191], ["As", 0.885, 0.875, 0.3191], ["Ga", 0.0, 0.0, 0.2735], ["In", 0.25, 0.25, 0.2735], ["Ga", 0.0, 0.5, 0.2735], ["In", 0.25, 0.75, 0.2735], ["Ga", 0.5, 0.0, 0.2735], ["In", 0.75, 0.25, 0.2735], ["Ga", 0.5, 0.5, 0.2735], ["In", 0.75, 0.75, 0.2735], ["As", 0.1151, 0.375, 0.2279], ["As", 0.385, 0.125, 0.2279], ["As", 0.1151, 0.875, 0.2279], ["As", 0.385, 0.625, 0.2279], ["As", 0.6151, 0.375, 0.2279], ["As", 0.885, 0.125, 0.2279], ["As", 0.6151, 0.875, 0.2279], ["As", 0.885, 0.625, 0.2279], ["Ga", 0.0, 0.25, 0.1824], ["In", 0.25, 0.0, 0.1824], ["Ga", 0.0, 0.75, 0.1824], ["In", 0.25, 0.5, 0.1824], ["Ga", 0.5, 0.25, 0.1824], ["In", 0.75, 0.0, 0.1824], ["Ga", 0.5, 0.75, 0.1824], ["In", 0.75, 0.5, 0.1824], ["As", 0.1151, 0.125, 0.1368], ["As", 0.385, 0.375, 0.1368], ["As", 0.1151, 0.625, 0.1368], ["As", 0.385, 0.875, 0.1368], ["As", 0.6151, 0.125, 0.1368], ["As", 0.885, 0.375, 0.1368], ["As", 0.6151, 0.625, 0.1368], ["As", 0.885, 0.875, 0.1368], ["Ga", 0.0001, 0.9931, 0.0913], ["In", 0.2588, 0.2431, 0.0905], ["Ga", 0.9866, 0.5086, 0.0936], ["In", 0.2414, 0.7577, 0.0925], ["Ga", 0.4875, 0.0183, 0.0925], ["In", 0.7411, 0.2608, 0.0898], ["Ga", 0.5009, 0.4966, 0.0912], ["In", 0.7471, 0.7549, 0.0906], ["As", 0.1116, 0.3806, 0.0528], ["As", 0.3899, 0.1346, 0.0371], ["As", 0.1113, 0.8719, 0.041], ["As", 0.382, 0.6278, 0.0504], ["As", 0.6111, 0.387, 0.0379], ["As", 0.8689, 0.1143, 0.0488], ["As", 0.6092, 0.8998, 0.0533], ["As", 0.8653, 0.6135, 0.0451], ["Ga", 0.0269, 0.2169, 0.0236], ["In", 0.2745, 0.9781, 0.9964], ["Ga", 0.0002, 0.7215, 0.0031], ["In", 0.2256, 0.5223, 0.0099], ["Ga", 0.5239, 0.2552, 0.9847], ["In", 0.7079, 0.0344, 0.9995], ["Ga", 0.4919, 0.7692, 0.0132], ["In", 0.695, 0.5494, 0.9876], ["O", 0.8596, 0.6155, 0.7754], ["O", 0.385, 0.3657, 0.4716], ["O", 0.0115, 0.3763, 0.6968], ["N", 0.9999, 0.7336, 0.5945], ["O", 0.7349, 0.0802, 0.654], ["O", 0.1044, 0.7143, 0.9048], ["O", 0.7634, 0.5472, 0.5345], ["O", 0.3902, 0.8436, 0.9773], ["Al", 0.7116, 0.4945, 0.6625], ["O", 0.4279, 0.4004, 0.7527], ["O", 0.2908, 0.0048, 0.5697], ["Al", 0.0865, 0.1183, 0.717], ["O", 0.7707, 0.0786, 0.887], ["Al", 0.8418, 0.9707, 0.9142], ["Al", 0.4865, 0.8033, 0.5575], ["Al", 0.0521, 0.6332, 0.8526], ["O", 0.4248, 0.4591, 0.5574], ["O", 0.4055, 0.9535, 0.7507], ["O", 0.5146, 0.1749, 0.8797], ["O", 0.9792, 0.0817, 0.5195], ["O", 0.6999, 0.2783, 0.8896], ["O", 0.8892, 0.8609, 0.8796], ["N", 0.5995, 0.5307, 0.6962], ["Al", 0.4411, 0.8807, 0.7977], ["O", 0.515, 0.3782, 0.8363], ["Al", 0.5761, 0.6358, 0.9007], ["O", 0.2981, 0.5891, 0.5043], ["O", 0.0265, 0.5022, 0.8186], ["Al", 0.4831, 0.3065, 0.7902], ["Al", 0.7787, 0.4148, 0.8936], ["Al", 0.0053, 0.7246, 0.5333], ["Al", 0.4094, 0.8666, 0.9223], ["Al", 0.7282, 0.0715, 0.7068], ["Al", 0.4527, 0.2567, 0.6492], ["O", 0.7543, 0.72, 0.5865], ["O", 0.2436, 0.5354, 0.7828], ["Al", 0.3998, 0.0746, 0.8691], ["O", 0.7671, 0.9349, 0.732], ["O", 0.8095, 0.3816, 0.6761], ["Al", 0.3208, 0.7631, 0.6386], ["O", 0.1627, 0.9463, 0.9442], ["Al", 0.7488, 0.2733, 0.7736], ["O", 0.9912, 0.1453, 0.8437], ["Al", 0.0708, 0.1581, 0.6198], ["Al", 0.2747, 0.9354, 0.7238], ["O", 0.3893, 0.613, 0.7216], ["Al", 0.5495, 0.33, 0.8867], ["O", 0.3708, 0.8214, 0.521], ["Al", 0.9491, 0.554, 0.9397], ["O", 0.6223, 0.3292, 0.5284], ["Al", 0.3014, 0.6706, 0.7615], ["Al", 0.253, 0.8688, 0.5492], ["Al", 0.6514, 0.0062, 0.531], ["N", 0.0017, 0.0126, 0.6068], ["O", 0.0922, 0.6069, 0.9772], ["Al", 0.3309, 0.6704, 0.858], ["Al", 0.0753, 0.0701, 0.9493], ["O", 0.2213, 0.8215, 0.5996], ["Al", 0.8456, 0.1981, 0.8652], ["O", 0.5003, 0.657, 0.5622], ["O", 0.5783, 0.2537, 0.616], ["O", 0.0635, 0.4602, 0.924], ["O", 0.8191, 0.4767, 0.9437], ["N", 0.0395, 0.7469, 0.8163], ["O", 0.8517, 0.4339, 0.5957], ["N", 0.3876, 0.726, 0.8067], ["Al", 0.0937, 0.4982, 0.6944], ["Al", 0.3532, 0.5204, 0.6735], ["O", 0.1036, 0.1789, 0.9121], ["N", 0.035, 0.5783, 0.515], ["O", 0.6167, 0.3279, 0.7663], ["Al", 0.4268, 0.4986, 0.9332], ["O", 0.226, 0.3161, 0.7825], ["O", 0.154, 0.17, 0.4843], ["O", 0.1285, 0.1492, 0.6676], ["O", 0.3775, 0.0098, 0.9173], ["Al", 0.5464, 0.6888, 0.8012], ["O", 0.4139, 0.4052, 0.6434], ["O", 0.9366, 0.0343, 0.9455], ["O", 0.1235, 0.1306, 0.9951], ["O", 0.5501, 0.5335, 0.4886], ["O", 0.4376, 0.861, 0.6048], ["Al", 0.9103, 0.9212, 0.7422], ["Al", 0.5166, 0.6599, 0.689], ["N", 0.2063, 0.0647, 0.7473], ["N", 0.418, 0.6364, 0.6425], ["O", 0.5355, 0.7912, 0.9157], ["Al", 0.1086, 0.6275, 0.6148], ["O", 0.4531, 0.1958, 0.6974], ["O", 0.5688, 0.7913, 0.6992], ["O", 0.8141, 0.5962, 0.6438], ["O", 0.4494, 0.9675, 0.8387], ["Al", 0.7593, 0.8148, 0.546], ["N", 0.7995, 0.4237, 0.4722], ["O", 0.9082, 0.319, 0.8886], ["Al", 0.4399, 0.5774, 0.5232], ["Al", 0.2642, 0.1647, 0.7864], ["O", 0.2033, 0.5743, 0.863], ["O", 0.9966, 0.2017, 0.751], ["O", 0.8044, 0.1867, 0.8121], ["O", 0.5405, 0.5749, 0.9533], ["O", 0.2863, 0.5211, 0.9486], ["Al", 0.6272, 0.5015, 0.835], ["O", 0.5947, 0.036, 0.7292], ["Al", 0.9386, 0.1279, 0.7932], ["O", 0.774, 0.4536, 0.8374], ["O", 0.1035, 0.9518, 0.8651], ["O", 0.9111, 0.7037, 0.9549], ["N", 0.8737, 0.7868, 0.5105], ["Al", 0.1668, 0.5777, 0.9223], ["Al", 0.3619, 0.9815, 0.6224], ["Al", 0.4608, 0.0958, 0.7357], ["O", 0.1593, 0.1972, 0.5753], ["O", 0.041, 0.5207, 0.6437], ["O", 0.7208, 0.692, 0.9152], ["O", 0.1916, 0.6825, 0.6596], ["O", 0.7849, 0.1962, 0.7286], ["Al", 0.6583, 0.7953, 0.9466], ["O", 0.1369, 0.8097, 0.522], ["Al", 0.8808, 0.4902, 0.8002], ["O", 0.077, 0.8703, 0.6654], ["O", 0.0741, 0.6162, 0.7269], ["O", 0.7365, 0.9186, 0.9477], ["Al", 0.0589, 0.3263, 0.8969], ["Al", 0.1267, 0.1073, 0.864], ["O", 0.5809, 0.8261, 0.783], ["O", 0.5973, 0.0991, 0.5676], ["Al", 0.2837, 0.4209, 0.7502], ["Al", 0.6238, 0.8831, 0.7343], ["Al", 0.9352, 0.4102, 0.6443], ["Al", 0.1044, 0.2554, 0.5268], ["Al", 0.3538, 0.363, 0.5248], ["O", 0.9855, 0.8005, 0.7334], ["O", 0.2288, 0.7913, 0.7358], ["N", 0.6209, 0.148, 0.9625], ["O", 0.6097, 0.6519, 0.8476], ["Al", 0.6763, 0.4537, 0.5065], ["O", 0.4266, 0.5848, 0.887], ["O", 0.9728, 0.3255, 0.5308], ["Al", 0.9861, 0.6836, 0.7678], ["Al", 0.7586, 0.5611, 0.5882], ["O", 0.3176, 0.9102, 0.6689], ["Al", 0.4843, 0.5335, 0.6044], ["O", 0.6397, 0.7285, 0.9943], ["O", 0.2372, 0.4531, 0.6997], ["Al", 0.6898, 0.146, 0.6104], ["O", 0.8131, 0.1757, 0.5778], ["O", 0.6311, 0.0671, 0.4829], ["O", 0.9592, 0.026, 0.7069], ["Al", 0.5643, 0.4622, 0.7419], ["Al", 0.9931, 0.8816, 0.8347], ["O", 0.2041, 0.3752, 0.5248], ["Al", 0.9014, 0.0485, 0.5634], ["O", 0.9391, 0.9746, 0.7933], ["Al", 0.109, 0.7555, 0.7013], ["Al", 0.3002, 0.1506, 0.5754], ["Al", 0.896, 0.3087, 0.719], ["O", 0.8525, 0.3775, 0.7655], ["Al", 0.1679, 0.4426, 0.8214], ["Al", 0.6442, 0.1427, 0.9075], ["O", 0.8485, 0.8536, 0.6543], ["Al", 0.5475, 0.243, 0.5604], ["O", 0.6327, 0.506, 0.6118], ["O", 0.6286, 0.474, 0.8914], ["O", 0.3745, 0.1355, 0.6229], ["O", 0.6111, 0.8592, 0.5344], ["Al", 0.1741, 0.5277, 0.5318], ["Al", 0.8609, 0.7261, 0.903], ["Al", 0.0786, 0.8633, 0.6106], ["O", 0.1575, 0.34, 0.859], ["O", 0.4709, 0.3517, 0.935], ["O", 0.3049, 0.7938, 0.8912], ["O", 0.2035, 0.5685, 0.5817], ["O", 0.7813, 0.9645, 0.5551], ["Al", 0.8909, 0.3038, 0.5751], ["O", 0.9268, 0.6027, 0.8846], ["O", 0.3977, 0.2324, 0.5468], ["Al", 0.9476, 0.9578, 0.6585], ["O", 0.9804, 0.2779, 0.6186], ["Al", 0.8585, 0.7323, 0.6262], ["Al", 0.1664, 0.8513, 0.9016], ["O", 0.4199, 0.1744, 0.782], ["O", 0.5848, 0.5515, 0.7842], ["O", 0.264, 0.1229, 0.8418]]}, "definitions": "The barrier for holes is the channel's valence edge less the insulator's, and that for electrons is the insulator's conduction edge less the channel's. By our own rule, the glass's valence edge passes over one filled level for every 20 anions, which in oxides usually puts it 0.2 to 0.7 eV under the highest, and with nitrogen can put it further. Its conduction edge passes over up to as many empty levels that are spread over fewer than ten atoms.", "run_times": ["r²SCAN and HSE06 on the channel's crystal in our DFT code (8 atoms): 279 s on 16 vCPUs (AMD EPYC).", "melt, quench and vibrations of the glass with PET-MAD, 6 runs (124 atoms): 1,336 to 3,092 s each on 4 vCPUs (AMD EPYC, Intel Xeon).", "r²SCAN relaxation of the glass in our DFT code, 6 runs (124 atoms): 96 to 401 s each on 16 vCPUs (AMD EPYC, Intel Xeon).", "levels of the glass in our DFT code, once with HSE06 and twice with dielectric-dependent PBE0, 6 runs (124 atoms): 102 to 258 s each on 16 vCPUs (AMD EPYC, Intel Xeon).", "melt and quench of the insulator on the channel with PET-MAD, 10 runs (272 atoms): 821 to 1,471 s each on 16 vCPUs (AMD EPYC, Intel Xeon).", "r²SCAN relaxation of the stack in our DFT code, 10 runs (272 atoms): 190 to 401 s each on 16 vCPUs (AMD EPYC)."]}